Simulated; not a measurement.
{"formula": "YVO4", "space_group": "I4_1/a", "property": "point defect", "of": {"defect": "interstitial H"}, "method": {"name": "r²SCAN supercell at one k-point, searched from several starting structures in PBEsol, corrected for its size, and set against HSE06's band edges", "program": "VASP 6.6.1, with our DFT code for the band edges and the permittivity, and pydefect 0.10.1 for the correction", "known_error": "This sort of defect wasn't checked systematically, but donors' levels deeper than 0.1 eV were 0.4 eV from measured ones on average, and anion vacancies' 0.6 eV; formation energies were 0.5 eV off for Schottky and Frenkel pairs, nearly all in halides, and a like calculation of neutral oxygen vacancies was 0.8 eV off."}, "notes": ["Charges from +1 to −1 were calculated, in a supercell of 60 atoms whose images lie 9.7 Å apart. There, at one mean-value k-point, away from Γ, VASP relaxed ten defect structures with PBEsol, and then, with r²SCAN, the best at each charge that the defect held. A relaxation stops, often at its first step in the second functional, once it is predicted to gain under 4 meV more in the first or 8 meV in the second, and that gain is counted. One that runs out of steps may have up to 50 meV left. The size correction (after Kumagai and Oba) uses a static permittivity of 12.0 to 17.4 by axis.", "Only its likeliest places were calculated, so a lower one may have been missed. Only the nearest neighbours are listed, so longer bonds may be left out. In such a compound of V, HSE06's gap may be too wide as well as too narrow, and the levels' depths err with it. The edges' error also passes into the formation energies of charged states, and of those with a shallow or localised carrier.", "The remaining notes are on the crystal's structure and ground state.", "A real form can lie above another if it is made at high pressure or temperature. DFT can also misrank two forms, as r²SCAN puts rutile above anatase, and hcp Co above bcc.", "In our tests on thirteen oxides of pentavalent V, the gap in r²SCAN was from 13% narrower than the measured one to 30% wider, and more often wider."], "structure": {"origin_choice": 2, "cell": {"a": 5.028, "c": 11.203}, "sites": [["Y", "4a", 0, 0.25, 0.125], ["V", "4b", 0, 0.25, 0.625], ["O", "16f", 0.1446, 0.0034, 0.2946]], "relaxed_in": "r²SCAN", "starting_structure": "a calculated one from the Materials Project"}, "values": {"host_band_gap_eV": 4.4, "stable_charges": [1, 0], "transition_levels": [{"charges": "+1/0", "above_valence_band_eV": 3.11, "below_conduction_band_eV": 1.29}], "formation_energy_with_fermi_level_at_valence_band_top_eV": {"+1": -1.76, "0": 1.35, "-1": 6.26}, "formation_energy_with_fermi_level_in_mid_gap_eV": 0.44, "growth_for_these_energies": {"favours_the_defect": "most", "chemical_potentials_from_elements_at_0_K_eV": {"H": -0.71}, "in_equilibrium_with": ["H₂ gas at 1000 K and 1 bar"]}, "unpaired_electrons": {"+1": 0, "0": 1}, "capture_of_a_carrier": {"charge_before": 0, "captures": "hole", "zero_phonon_line_eV": 3.11, "relaxation_energy_eV": 0.91, "mean_phonon_energy_meV": 83, "huang_rhys_factor": 10.9, "classical_barrier_to_nonradiative_capture_eV": 1.34, "emission_peak_if_radiative_eV": 2.21, "emission_width_at_300_K_eV": 0.67}}, "ground_state": {"method": "r²SCAN", "program": "our DFT code", "energy_above_hull_meV_per_atom": 24, "magnetic_order": "none"}, "notes_on_the_results": {"notes": ["Aligned by the mean electrostatic potential, HSE06's valence-band top lies 0.71 eV below r²SCAN's, and its conduction-band bottom 0.56 eV above r²SCAN's, whose gap is 3.14 eV with the supercell's settings. Unless it is said below, a deep level stays put while those edges move, so its depth changes by that edge's shift.", "At a charge of +1, it has 1 O at 1.04 Å. At a charge of 0, with one unpaired electron and 87% of the atoms' spin on one V, it has 1 O at 1.00 Å.", "At a charge of −1 it or the atoms near it can rearrange, but the best such structure that was found misses being stable by 0.51 eV where it comes nearest: it has 1 V at 1.57 Å.", "At a charge of 0 the defect can capture a hole from the valence-band top, which frees 3.11 eV. The atoms then move, by 1.7 amu^½ Å in mass-weighted distance, and give 0.91 eV to phonons, so the emission peaks at 2.21 eV. Of that relaxation, 0.31 eV is the correction for the cell's size, mostly for the ions' polarisation beyond it. The motion and its forces are only those within the cell. By the forces that set off that motion, the phonons' mean energy is 83 meV, and so the Huang–Rhys factor is 11. That makes the band 0.65 eV wide at half its height in the cold, and 0.67 eV at 300 K. The two states' parabolas cross 1.3 eV up, which is the classical barrier to capture without light. Any error in HSE06's gap passes into these energies. Stiff modes rule the phonons' mean energy, so the Huang–Rhys factor is a lower bound. The hole is taken from its band's edge, though by this method it first traps itself in this crystal, by 0.31 eV, which would lower the zero-phonon line by as much. In our tests in GaN, this method's emission peaks were 0.15 to 0.9 eV too low.", "H₂ is taken as no richer than at 1000 K and 1 bar, and all else is at 0 K. Steam and hydrogen's other gaseous compounds are counted only as solids at 0 K, so in a crystal that hydrogen reduces easily the true formation energy is higher. With the Fermi level less than 1.76 eV above the valence-band top its energy is below zero, so it would form until it had pushed the Fermi level back.", "The remaining notes are on the crystal's structure and ground state.", "The crystal lies 24 meV per atom above another structure of this formula, a measured one (COD 9009764) in space group I4_1/amd."]}, "run_times": {"this_property": ["Our DFT code, r²SCAN single point (12 atoms, 75 k-points): 4 s on 4 vCPUs (Intel Xeon 6975P-C).", "Our DFT code, HSE06 single point with band energies (12 atoms, 32 k-points, bands at 2 k-points): 19 s on 16 vCPUs (Intel Xeon).", "Our DFT code, r²SCAN single point with band energies (12 atoms, 128 k-points, bands at 4 k-points): 6 s on 4 vCPUs (AMD EPYC).", "Our DFT code, r²SCAN DFPT Γ-point phonons, permittivity and Born charges with their ground state (12 atoms, 75 k-points, further k-points of its own for the field's response): 27 s on 4 vCPUs (Intel Xeon 6975P-C).", "pydefect, finite-size charge corrections, 12 runs: 2 to 3 s each on 4 vCPUs (AMD EPYC), summing to 29 s.", "Its runs, timed or not, include those on the perfect crystal, and any on an element, but not those behind its hull of competing phases."]}}